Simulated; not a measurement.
{"material": "Fd-3m ZrW₂(110) on Fm-3m NiSi₂(110)", "family": "joints between two conductors", "design": {"substrate": "NiSi2", "film": "ZrW2", "fit": 1}, "method": "One abrupt interface between two stoichiometric slabs in vacuum, at 0 K, with the film strained to the substrate. Indices are on the axes of each space group's standard setting. Each crystal was relaxed beforehand in r²SCAN+rVV10 in VASP. The learned potential PET-MAD ranked its faces and endings, and with D3 chose the arrangement, and but for magnetic metals and some other magnets set the film's thinning and inner displacements and each slab's far face, which DFT holds as they are. r²SCAN+rVV10 in our DFT code (PAW, 480 eV, dipole correction) relaxed up to 6 Å on each side of the interface, and the same atoms of each slab alone, for up to three pairs of endings. The values are those of the pair with the highest work of separation less the cost of its two cuts, which is the potential's less what the bare slabs gain in DFT.", "check_against_measurements": {"summary": "The works were compared with published values for 30 pairs. The 6 pairs of solid elements, whose values rest on estimated surface energies, were 0.27 J/m² off (root mean square), but the 24 of a metal on a carbide, nitride or boride, mostly measured as liquid drops and then raised by 28% (the median by which the solid metals' calculated surface energies exceed their liquids' measured surface tensions), were 1.3 J/m² too high on average, and their differences hardly beat predicting none (1.15 against 1.26 J/m²). The work functions of 41 faces, nearly all of elements, were 0.31 eV off, and 0.11 eV too low on average. Works between other compounds, and the distance, are unchecked. About a fifth of the library was added after this comparison: most of its magnets, ordered alloys and semimetals, every crystal of over 24 atoms, and those with Pr, Nd or a noble gas.", "properties": {"work of separation": {"bar": "missed, with an error in a change of 1.18 J/m², against a bar of 0.45 and 1.44 for predicting no change", "least_change_taken_as_resolved": "1.45 J/m²"}, "contact potential": {"bar": "missed, with an error in a change of 0.41 eV, against a bar of 0.30 and 0.82 for predicting no change", "least_change_taken_as_resolved": "0.45 eV"}}}, "warnings": ["Nothing tests how far the two crystals would react in time, or whether this interface could be grown. Other faces, endings or oxygen contents can give very different values."], "substrate": {"formula": "NiSi2", "space_group": "Fm-3m", "lattice_lengths_A": [5.375, 5.375, 5.375], "face": "(110)", "cells_in_the_ending": 1, "outer_planes_before_relaxing": "NiSi₂, NiSi₂ at 1.9 Å", "on_the_relaxed_bare_face": "each element's outermost atom lies at a depth of 0.0 Å for Si and 0.1 Å for Ni", "bare_work_function_eV": 4.7}, "film": {"formula": "ZrW2", "space_group": "Fd-3m", "lattice_lengths_A": [7.607, 7.607, 7.607], "face": "(110)", "cells_in_the_ending": 1, "outer_planes_before_relaxing": "W, Zr₂W₂ at 1.3 Å, W₂ at 2.7 Å (the cut goes through a plane of W₂, and leaves it partly filled, with W)", "on_the_relaxed_bare_face": "each element's outermost atom lies at a depth of 0.0 Å for W and 1.1 Å for Zr", "note": "The lattice lengths are the unstrained crystal's, and the bare levels the strained film's.", "bare_work_function_eV": 4.15}, "fit": "1 cell of ZrW₂(110) on 2 of NiSi₂(110), with [1-10] along [001], in 40.9 Å² and 72 atoms; the film is strained by −0.1% and −0.1% in the plane and +0.1% along its normal", "values": {"work_of_separation_J_per_m2": 4.34, "shortest_distance_across_A": 2.45, "contact_potential_eV": -0.55}, "standard_errors": {"work_of_separation_J_per_m2": 0.06, "contact_potential_eV": 0.03, "shortest_distance_across_A": 0.02}, "definitions": {"work_of_separation_J_per_m2": "The energy to part the interface into two relaxed slabs, with the film still strained.", "shortest_distance_across_A": "The shortest distance between an atom of the substrate and one of the film.", "contact_potential_eV": "The film's work function less the substrate's, on the bare faces that join.", "standard_errors": "Rough allowances for tied endings, a field in a slab, charge in r²SCAN's bands or a semimetal's gap on the k-mesh. They aren't statistical, and leave out the method's own error."}, "search": ["the learned potential PET-MAD, with D3's dispersion, relaxed 30 placings of 3 pairs of endings, and has a work of separation of 4.40 J/m² for this one", "NiSi₂ ends, before relaxing and in one cell of its face, in NiSi₂, NiSi₂ at 1.9 Å", "ZrW₂ ends, before relaxing and in one cell of its face, in W, Zr₂W₂ at 1.3 Å, W₂ at 2.7 Å (the cut goes through a plane of W₂, and leaves it partly filled, with W)"], "other_endings": ["in the same DFT with ZrW₂ ending in Zr₂W₂, W₂ at 1.3 Å, Zr₂W₂ at 2.7 Å, which ranks 0.10 J/m² behind: contact potential −0.62 eV and work of separation 4.22 J/m², with a bare work function of 4.08 eV for ZrW₂ and W–Si nearest across (its joined cell's furthest atom, of Si, moved 1.42 Å; less sure, for a rearranged joined cell)", "in the same DFT with ZrW₂ ending in W₂, Zr₂W₂ at 1.3 Å, W₂ at 2.7 Å, which ranks 0.22 J/m² behind: contact potential −0.96 eV and work of separation 4.13 J/m², with a bare work function of 3.73 eV for ZrW₂ and W–Ni nearest across (its joined cell's furthest atom, of Ni, moved 0.75 Å)", "another pair of endings ties with the first, in this ranking or in the potential's alone, so its values could have come first"], "bonding": "shortest distance across 2.45 Å (W–Si, the film's atom first); contacts within 1.17 times their covalent radii and 0.7 Å of both atoms' shortest: W–Si 24.5 per nm² at 2.45–3.13 Å, W–Ni 19.6 per nm² at 2.51–3.14 Å, Zr–Ni 9.8 per nm² at 2.68–3.11 Å, Zr–Si 12.2 per nm² at 2.75–2.88 Å", "structure": {"cell_A": [[0.0, 5.375, 0.0], [-7.601, 0.0, 0.0], [0.0, 0.0, 38.4]], "symbols": "Ni Si Si Ni Si Si Ni Si Si Ni Si Si Ni Si Si Ni Si Si Ni Si Si Ni Si Si Ni Si Si Ni Si Si Ni Si Si Ni Si Si Ni Si Si Ni Si Si W Zr Zr W W W W Zr Zr W W W W Zr Zr W W W W Zr Zr W W W W Zr Zr W W W", "substrate_atoms": 42, "positions_from_the_learned_potential_A": [[-3.8, 0.0, 6.61], [-1.9, 1.43, 6.51], [-1.9, 3.95, 6.5], [-1.9, 2.69, 8.55], [-3.8, 4.03, 8.4], [-3.8, 1.35, 8.4], [-3.8, 0.0, 10.35], [-1.9, 1.33, 10.35], [-1.9, 4.05, 10.35], [-1.9, 2.69, 12.23], [-3.8, 4.03, 12.23], [-3.8, 1.34, 12.23], [-3.8, 5.37, 14.11], [-1.91, 1.35, 14.12], [-1.91, 4.01, 14.14], [-1.91, 2.69, 16.02], [-3.84, 4.05, 16.08], [-3.8, 1.36, 16.0], [-3.68, 0.11, 17.85], [-1.52, 1.34, 17.92], [-1.52, 4.22, 17.87], [-7.6, 0.0, 6.61], [-5.7, 1.43, 6.51], [-5.7, 3.95, 6.5], [-5.7, 2.69, 8.55], [-7.6, 4.03, 8.4], [-7.6, 1.35, 8.4], [-0.0, 0.0, 10.35], [-5.7, 1.33, 10.35], [-5.7, 4.05, 10.35], [-5.7, 2.69, 12.23], [-7.6, 4.03, 12.23], [0.0, 1.34, 12.23], [-0.0, 5.37, 14.11], [-5.69, 1.35, 14.12], [-5.69, 4.03, 14.13], [-5.75, 2.69, 16.01], [-7.59, 4.05, 15.98], [-7.58, 1.25, 16.02], [-7.43, 0.04, 18.96], [-5.74, 0.91, 17.65], [-6.3, 3.3, 18.16], [-3.41, 2.9, 31.9], [-0.62, 2.9, 30.73], [-2.52, 0.21, 30.72], [-5.32, 1.53, 30.82], [-5.32, 4.26, 30.83], [-7.19, 0.21, 29.61], [-3.39, 2.9, 29.44], [-4.37, 0.21, 28.17], [-6.25, 2.89, 28.19], [-1.47, 4.25, 28.16], [-1.46, 1.54, 28.16], [-3.38, 2.9, 26.8], [-7.18, 0.21, 26.81], [-0.54, 2.9, 25.47], [-2.44, 0.21, 25.47], [-5.29, 1.55, 25.47], [-5.29, 4.24, 25.47], [-7.18, 0.21, 24.13], [-3.4, 2.9, 24.12], [-4.35, 0.21, 22.77], [-6.23, 2.9, 22.77], [-1.49, 4.23, 22.78], [-1.5, 1.55, 22.77], [-3.37, 2.88, 21.39], [-7.16, 0.2, 21.48], [-0.55, 2.84, 20.15], [-2.44, 0.17, 20.22], [-5.33, 1.57, 20.03], [-5.21, 4.31, 20.1], [-3.49, 2.82, 18.49]], "relaxed_positions_A": [[-3.8, 0.0, 6.61], [-1.9, 1.43, 6.51], [-1.9, 3.95, 6.5], [-1.9, 2.69, 8.55], [-3.8, 4.03, 8.4], [-3.8, 1.35, 8.4], [-3.8, 0.0, 10.35], [-1.9, 1.33, 10.35], [-1.9, 4.05, 10.35], [-1.9, 2.69, 12.23], [-3.8, 4.03, 12.23], [-3.8, 1.34, 12.23], [-3.81, 5.36, 14.11], [-1.91, 1.35, 14.13], [-1.92, 4.01, 14.15], [-1.9, 2.67, 16.04], [-3.83, 4.06, 16.1], [-3.8, 1.36, 16.02], [-3.61, 0.1, 17.87], [-1.49, 1.33, 17.95], [-1.47, 4.21, 17.9], [-7.6, 0.0, 6.61], [-5.7, 1.43, 6.51], [-5.7, 3.95, 6.5], [-5.7, 2.69, 8.55], [-7.6, 4.03, 8.4], [-7.6, 1.35, 8.4], [-0.0, 0.0, 10.35], [-5.7, 1.33, 10.35], [-5.7, 4.05, 10.35], [-5.7, 2.69, 12.23], [-7.6, 4.03, 12.23], [0.0, 1.34, 12.23], [-0.01, 5.38, 14.1], [-5.7, 1.36, 14.13], [-5.7, 4.02, 14.15], [-5.77, 2.7, 16.03], [-7.6, 4.06, 15.98], [-7.57, 1.23, 16.04], [-7.45, 0.05, 19.04], [-5.72, 0.86, 17.72], [-6.33, 3.26, 18.21], [-3.39, 2.87, 31.96], [-0.59, 2.88, 30.8], [-2.5, 0.19, 30.78], [-5.3, 1.51, 30.89], [-5.29, 4.24, 30.9], [-7.17, 0.19, 29.67], [-3.36, 2.87, 29.51], [-4.35, 0.18, 28.24], [-6.22, 2.87, 28.26], [-1.44, 4.23, 28.23], [-1.44, 1.52, 28.22], [-3.36, 2.87, 26.86], [-7.16, 0.19, 26.87], [-0.52, 2.88, 25.54], [-2.42, 0.19, 25.54], [-5.27, 1.53, 25.54], [-5.27, 4.22, 25.53], [-7.17, 0.19, 24.2], [-3.37, 2.87, 24.18], [-4.32, 0.19, 22.82], [-6.2, 2.88, 22.82], [-1.48, 4.21, 22.84], [-1.48, 1.53, 22.84], [-3.36, 2.87, 21.44], [-7.15, 0.18, 21.53], [-0.56, 2.84, 20.21], [-2.43, 0.16, 20.27], [-5.29, 1.54, 20.1], [-5.21, 4.3, 20.13], [-3.47, 2.82, 18.51]], "largest_force_eV_per_A": 0.039}, "run_times": ["structure search with the learned potential PET-MAD and D3 (72 atoms): 196 s on 16 vCPUs (AMD EPYC).", "r²SCAN+rVV10 relaxation of a slab in our DFT code, 7 runs (30 to 72 atoms): 41 to 195 s each on 16 vCPUs (AMD EPYC).", "r²SCAN+rVV10 single point of a slab in our DFT code, 7 runs (30 to 72 atoms): 19 to 202 s each on 16 vCPUs (AMD EPYC, Intel Xeon)."]}